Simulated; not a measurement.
{"formula": "SrCaSe2", "space_group": "P6_3/mmc", "property": "spin–orbit splittings at the band edges", "method": {"name": "r²SCAN with spin–orbit coupling", "program": "dft", "known_error": "In our tests on 11 semiconductors with no atom heavier than tellurium, r²SCAN's split-off energies were typically 5% under the measured ones (in Carrier and Wei, arXiv:cond-mat/0403409), while its gaps are usually too narrow, and its spin splittings have had only one test against measurement (Sakano et al., arXiv:1205.3005)."}, "notes": ["The bands, and so the gap, were made self-consistent with spin–orbit coupling, with no atom moved.", "The crystal has an inversion, which with time reversal keeps every level twofold, so no band's spins are split.", "The remaining notes are on the crystal's structure and ground state.", "The gap in r²SCAN+rVV10 is typically 20 to 30% too narrow, by our tests."], "caution": "Some of these results are doubtful; see the notes after them.", "values": {"r²SCAN_gap_without_the_coupling_eV": 2.32, "r²SCAN_gap_with_the_coupling_eV": 2.28, "valence_top_at": "Γ", "conduction_bottom_at": "M", "valence_spin_splitting_meV": 0, "valence_spin_splitting_coefficient_α_eV_Å": 0, "conduction_spin_splitting_meV": 0, "conduction_spin_splitting_coefficient_α_eV_Å": 0}, "structure": {"cell": {"a": 4.241, "c": 14.414}, "sites": [["Sr", "2c", "1/3", "2/3", 0.25], ["Ca", "2a", 0, 0, 0], ["Se", "4f", "1/3", "2/3", 0.6166]], "relaxed_in": "r²SCAN+rVV10", "starting_structure": "a calculated one from the Alexandria database"}, "ground_state": {"method": "r²SCAN+rVV10", "program": "dft", "energy_above_hull_meV_per_atom": 62, "magnetic_order": "none"}, "notes_on_the_results": {"notes": ["Without the coupling, the valence edge at Γ has three levels within 301 meV. With it, the second pair of levels there lies 222 meV lower than the first, and the third 459 meV lower. The closest fit to one threefold level has a split-off energy of 279 meV. That doesn't count as a value, since levels so far apart may be unrelated, and fit by chance.", "Without the coupling, the conduction edge isn't a threefold level that lies clear of the other bands, so it gets no split-off energy.", "The remaining notes are on the crystal's structure and ground state.", "Another structure of this formula, one from Alexandria in space group R-3m, lies 52 meV per atom below the crystal."]}, "run_times": {"this_property": ["r²SCAN single point, 2 runs (8 atoms): 6 s (54 k-points) and 7 s (243 k-points) on 4 vCPUs (Intel Xeon).", "r²SCAN single point with band energies, 2 runs (8 atoms, 54 k-points): 7 s (bands at 18 k-points) and 12 s (bands at 47 k-points) on 4 vCPUs (Intel Xeon).", "r²SCAN+SOC single point with band energies (8 atoms, 54 k-points, with a search for the band edges over many further k-points): 6 s on 16 vCPUs (AMD EPYC).", "Together these used 3.7 vCPU-minutes."]}}